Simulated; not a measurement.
{"formula": "SrAg2CoF8", "space_group": "P1", "property": "magnetic ground state among collinear orders", "method": {"name": "r²SCAN+U (U = 2.3 eV on Co)", "program": "dft", "known_error": "On oxides and halides with a U in our tests, it told rightly whether a magnet has a net moment or is an antiferromagnet in 158 of 184, missed measured ordered moments by 0.3 μB on average, and gave an order to 10 of 11 that really have none. Its competing phases and elements may have used one too. Put on one zero, their energies agreed within 0.13 meV per atom in nine of ten, but about one magnetic run in fifty ended in another state."}, "notes": ["The moments are spins alone, and a site's is that within a sphere whose radius is about 0.4 of its atom's shortest bond.", "A label such as Ag1 counts that element's sites, in the structure's order.", "With a U, an order of the d orbitals can distort a crystal far more than it really does."], "caution": "Some of these results are doubtful; see the notes after them.", "values": {"magnetic_order": "antiferromagnetic", "kind_of_order_is_decided_in_this_method": false, "net_moment_μB_per_formula_unit": 0.0, "site_moments_μB": {"Ag1": [0.04, -0.04], "Ag2": [0.52, -0.52], "Co": [3.11, -3.11], "F4": [0.12, -0.12], "F1": [0.12, -0.12], "F7": [0.1, -0.1], "F5": [0.13, -0.13], "F3": [0.12, -0.12], "F2": [0.12, -0.12], "F6": [0.11, -0.11]}, "list_of_orders": [{"order": "spins opposed in all of the Co–Co pairs at 5.41 Å, none at 5.44 Å and none at 6.48 Å", "energy_meV_per_magnetic_atom": -9.5}, {"order": "the ground state's order (spins opposed in none of the Co–Co pairs at 5.41 Å, all at 5.44 Å and none at 6.48 Å)", "energy_meV_per_magnetic_atom": -9.1}, {"order": "spins opposed in all of the Co–Co pairs at 5.41 Å, all at 5.44 Å and all at 6.48 Å", "energy_meV_per_magnetic_atom": -1.4}, {"order": "spins opposed in none of the Co–Co pairs at 5.41 Å, none at 5.44 Å and all at 6.48 Å", "energy_meV_per_magnetic_atom": -1.3}, {"order": "parallel spins", "energy_meV_per_magnetic_atom": 0}]}, "structure": {"cell": {"a": 5.409, "b": 5.443, "c": 6.482, "alpha": 110.43, "beta": 110.88, "gamma": 91.14}, "sites": [["Ag", "1a", 0, 0, 0], ["Ag", "1a", 0.2626, 0.7435, 0.5004], ["Sr", "1a", 0.5298, 0.4799, 0.0011], ["Co", "1a", 0.7592, 0.2446, 0.5005], ["F", "1a", 0.0933, 0.2242, 0.7144], ["F", "1a", 0.1961, 0.6767, 0.1563], ["F", "1a", 0.3221, 0.8098, 0.8432], ["F", "1a", 0.4332, 0.2735, 0.2784], ["F", "1a", 0.5972, 0.0835, 0.6664], ["F", "1a", 0.7229, 0.5708, 0.719], ["F", "1a", 0.7857, 0.9123, 0.2866], ["F", "1a", 0.9239, 0.4122, 0.3414]], "relaxed_in": "r²SCAN+U (U = 2.3 eV on Co)", "starting_structure": "a calculated one from the Alexandria database"}, "ground_state": {"method": "r²SCAN+U", "program": "dft", "energy_above_hull_meV_per_atom": 26}, "notes_on_the_results": {"notes": ["By their coarse meshes of k-points, the list's energies can be several meV off.", "The crystal's structure is within 0.1 Å of space group C2.", "The crystal's relaxation began in space group I-4 with 12 atoms in the primitive cell, and didn't keep that symmetry.", "The magnetic order is undecided, since the states that were compared may fill their orbitals differently. The values are for the one that ends lowest. Spins are parallel out to 3.79 Å, and opposed in all of the Ag2–Co pairs at 3.81 Å and in all at 3.86 Å. The spins form (010) layers 2.5 Å apart, two up and two down.", "This is the lowest state found from 31 collinear starts. The list's distances and energies, per magnetic atom, are from rougher runs with fewer k-points, on one structure close to the final one. With the two compared states relaxed and with the full k-points, this state lies 495 meV per magnetic atom below parallel spins. The order that is lowest in the list has no final run to set against this one, so the pattern of the opposed spins is in doubt. The comparison of the orders leaves out another run of the search, which is ferromagnetic, with a net 5.0 μB per formula unit, and lies 9.1 meV per magnetic atom above this state, though it has 11% of this state's k-points and isn't relaxed (with forces of up to 0.11 eV/Å). The list leaves out further states, from +0.2 up. The atoms that count as magnetic here are half of the Ag and all of the Co.", "A start with parallel spins that is relaxed from this order's structure ends 7.7 meV per magnetic atom above it. So the larger difference holds a change of structure, and isn't only a coupling of the spins.", "The starting structure's symmetry leaves electrons in a partly filled degenerate level, which this order's lower symmetry splits. Parallel spins weren't found with it split alike, so the difference between the two isn't a coupling of spins alone.", "Parallel spins lie far closer to this order in the list, so they have a lower state than the one that was relaxed. The final difference is then too large for a coupling of the spins.", "The electrons with a U may settle in several states, and this is the lowest that a search found in this cell. The orbitals with a U have less symmetry than the starting structure, and the atoms were free to follow.", "The crystal has moments on Ag, which has no U, and in our tests on such compounds the gap in r²SCAN+U was typically a third of HSE06's."]}}